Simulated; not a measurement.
{"series": "GaN with 8 La on cation sites, in a cell of 48 formula units, as a film", "what_changes": "the strain", "about": "These values are gathered from the members' own records, and the series may have further members that aren't given here. A pair of members is compared in the methods that have both. The methods disagree on it if two put it in opposite orders, each by more than any stated margin, and it's otherwise too close to tell if one is within that margin. Signs are counted likewise. A percentage is null where the mean size is within the margin. Agreement between methods doesn't show that they're right.", "quantities": [{"quantity": "the wurtzite phase's gap, in eV", "methods_and_checks": ["DFT, from structures that the learned potential PET-MAD proposed. Each semilocal functional has its own relaxations, and any other method is a single point on those of r²SCAN+rVV10. A film is a bulk cell, strained from its own composition's stress-free wurtzite phase. The gap counts a defect's level. The nearest checks against measurements follow. The HSE06 gap, against AlScN, AlBN, AlYN and ZnMgO films: 12% off on 13 values (mark 10%); the changes are 39% off; 7 of 8 go the right way. This missed our marks."], "members": [{"member": "-3%", "r²SCAN+rVV10": 1.64, "r²SCAN": 1.65, "PBEsol": 1.2, "LDA": 1.34, "HSE06": 2.52}, {"member": "-2%", "r²SCAN+rVV10": 1.66, "r²SCAN": 1.67, "PBEsol": 1.23, "LDA": 1.37, "HSE06": 2.54}, {"member": "-1%", "r²SCAN+rVV10": 1.66, "r²SCAN": 1.67, "PBEsol": 1.24, "LDA": 1.38, "HSE06": 2.54}, {"member": "0%", "r²SCAN+rVV10": 1.66, "r²SCAN": 1.66, "PBEsol": 1.24, "LDA": 1.38, "HSE06": 2.53}, {"member": "1%", "r²SCAN+rVV10": 1.64, "r²SCAN": 1.64, "PBEsol": 1.22, "LDA": 1.36, "HSE06": 2.51}, {"member": "2%", "r²SCAN+rVV10": 1.6, "r²SCAN": 1.61, "PBEsol": 1.2, "LDA": 1.33, "HSE06": 2.47}, {"member": "3%", "r²SCAN+rVV10": 1.53, "r²SCAN": 1.54, "PBEsol": 1.15, "LDA": 1.28, "HSE06": 2.39}], "agreement": {"margin": 0.03, "all methods": {"on_each_member's_sign": {"agree": 7, "disagree": 0}, "on_each_pair's_order": {"agree": 8, "disagree": 0, "too_close_to_tell": 13}}, "r²SCAN against r²SCAN+rVV10": {"on_each_member's_sign": {"agree": 7, "disagree": 0}, "on_each_pair's_order": {"agree": 10, "disagree": 0, "too_close_to_tell": 11}, "mean_difference": 0.00714, "mean_absolute_difference_as_percent_of_the_mean_size": 0.4, "mean_absolute_difference_in_changes_between_members_as_percent_of_their_mean_size": 9.4}, "PBEsol against r²SCAN+rVV10": {"on_each_member's_sign": {"agree": 7, "disagree": 0}, "on_each_pair's_order": {"agree": 8, "disagree": 0, "too_close_to_tell": 13}, "mean_difference": -0.416, "mean_absolute_difference_as_percent_of_the_mean_size": 25.5, "mean_absolute_difference_in_changes_between_members_as_percent_of_their_mean_size": 45.3}, "LDA against r²SCAN+rVV10": {"on_each_member's_sign": {"agree": 7, "disagree": 0}, "on_each_pair's_order": {"agree": 9, "disagree": 0, "too_close_to_tell": 12}, "mean_difference": -0.279, "mean_absolute_difference_as_percent_of_the_mean_size": 17.1, "mean_absolute_difference_in_changes_between_members_as_percent_of_their_mean_size": 35.8}, "HSE06 against r²SCAN+rVV10": {"on_each_member's_sign": {"agree": 7, "disagree": 0}, "on_each_pair's_order": {"agree": 11, "disagree": 0, "too_close_to_tell": 10}, "mean_difference": 0.873, "mean_absolute_difference_as_percent_of_the_mean_size": 53.6, "mean_absolute_difference_in_changes_between_members_as_percent_of_their_mean_size": 17.0}}}, {"quantity": "the barrier to uniform reversal by the layered hexagonal structure, in meV per formula unit", "methods_and_checks": ["DFT, from structures that the learned potential PET-MAD proposed. Each semilocal functional has its own relaxations, and any other method is a single point on those of r²SCAN+rVV10. A film is a bulk cell, strained from its own composition's stress-free wurtzite phase. A barrier is its top over the starting state, so it leaves out the larger climb from any lower structure on the way. Barriers have no measured values. The nearest checks against measurements follow, for r²SCAN+rVV10. The steepest slope of a uniform reversal's energy against its polarisation, in stress-free cells, against alloy films' coercive fields: 4.0 times as large on 9 values (mark 50%). This missed our marks. In clamped AlScN it's 6 times. Films switch by nuclei and moving walls. That slope's relative changes, against those of coercive fields: the changes are 39% off; 12 of 14 go the right way. This met our marks."], "members": [{"member": "-3%", "r²SCAN+rVV10": 467.5, "r²SCAN": 439.6, "PBEsol": 441.0, "LDA": 467.0, "HSE06": 447.1}, {"member": "-2%", "r²SCAN+rVV10": 472.4, "r²SCAN": 446.9, "PBEsol": 448.0, "LDA": 473.8, "HSE06": 457.2}, {"member": "-1%", "r²SCAN+rVV10": 467.2, "r²SCAN": 448.8, "PBEsol": 442.9, "LDA": 467.1, "HSE06": 458.4}, {"member": "0%", "r²SCAN+rVV10": 448.9, "r²SCAN": 434.6, "PBEsol": 423.4, "LDA": 446.8, "HSE06": 444.4}, {"member": "1%", "r²SCAN+rVV10": 422.7, "r²SCAN": 412.5, "PBEsol": 396.9, "LDA": 418.7, "HSE06": 421.2}, {"member": "2%", "r²SCAN+rVV10": 392.7, "r²SCAN": 385.9, "PBEsol": 367.1, "LDA": 387.0, "HSE06": 393.7}, {"member": "3%", "r²SCAN+rVV10": 361.6, "r²SCAN": 357.7, "PBEsol": 335.8, "LDA": 353.8, "HSE06": 364.8}], "agreement": {"margin": 2.0, "all methods": {"on_each_member's_sign": {"agree": 7, "disagree": 0}, "on_each_pair's_order": {"agree": 19, "disagree": 0, "too_close_to_tell": 2}}, "r²SCAN against r²SCAN+rVV10": {"on_each_member's_sign": {"agree": 7, "disagree": 0}, "on_each_pair's_order": {"agree": 19, "disagree": 0, "too_close_to_tell": 2}, "mean_difference": -15.3, "mean_absolute_difference_as_percent_of_the_mean_size": 3.5, "mean_absolute_difference_in_changes_between_members_as_percent_of_their_mean_size": 22.3}, "PBEsol against r²SCAN+rVV10": {"on_each_member's_sign": {"agree": 7, "disagree": 0}, "on_each_pair's_order": {"agree": 20, "disagree": 0, "too_close_to_tell": 1}, "mean_difference": -25.4, "mean_absolute_difference_as_percent_of_the_mean_size": 5.9, "mean_absolute_difference_in_changes_between_members_as_percent_of_their_mean_size": 1.8}, "LDA against r²SCAN+rVV10": {"on_each_member's_sign": {"agree": 7, "disagree": 0}, "on_each_pair's_order": {"agree": 20, "disagree": 0, "too_close_to_tell": 1}, "mean_difference": -2.69, "mean_absolute_difference_as_percent_of_the_mean_size": 0.7, "mean_absolute_difference_in_changes_between_members_as_percent_of_their_mean_size": 8.0}, "HSE06 against r²SCAN+rVV10": {"on_each_member's_sign": {"agree": 7, "disagree": 0}, "on_each_pair's_order": {"agree": 19, "disagree": 0, "too_close_to_tell": 2}, "mean_difference": -6.6, "mean_absolute_difference_as_percent_of_the_mean_size": 1.8, "mean_absolute_difference_in_changes_between_members_as_percent_of_their_mean_size": 21.0}}}, {"quantity": "the barrier on the lowest free path found, in meV per formula unit", "methods_and_checks": ["DFT, from structures that the learned potential PET-MAD proposed. Each semilocal functional has its own relaxations, and any other method is a single point on those of r²SCAN+rVV10. A film is a bulk cell, strained from its own composition's stress-free wurtzite phase. A barrier is its top over the starting state, so it leaves out the larger climb from any lower structure on the way. On a free path the rows of atoms needn't reverse in step, so its barrier depends on the cell's size. The main method is r²SCAN+rVV10. The other methods have only the saddle that is highest in the main one. Barriers have no measured values. The nearest checks against measurements follow, for r²SCAN+rVV10. The steepest slope of a uniform reversal's energy against its polarisation, in stress-free cells, against alloy films' coercive fields: 4.0 times as large on 9 values (mark 50%). This missed our marks. In clamped AlScN it's 6 times. Films switch by nuclei and moving walls. That slope's relative changes, against those of coercive fields: the changes are 39% off; 12 of 14 go the right way. This met our marks."], "members": [{"member": "-3%", "r²SCAN+rVV10": 74.1, "r²SCAN": 70.3, "PBEsol": 69.2, "LDA": 73.4, "HSE06": 70.1}, {"member": "-2%", "r²SCAN+rVV10": 71.7, "r²SCAN": 67.8, "PBEsol": 66.6, "LDA": 70.9, "HSE06": 67.2}, {"member": "-1%", "r²SCAN+rVV10": 78.5, "r²SCAN": 71.7, "PBEsol": 73.5, "LDA": 79.0, "HSE06": 70.0}, {"member": "0%", "r²SCAN+rVV10": 70.0, "r²SCAN": 61.6, "PBEsol": 64.3, "LDA": 71.2, "HSE06": 57.7}, {"member": "1%", "r²SCAN+rVV10": 64.9, "r²SCAN": 58.1, "PBEsol": 61.9, "LDA": 66.9, "HSE06": 56.4}, {"member": "2%", "r²SCAN+rVV10": 63.3, "r²SCAN": 56.9, "PBEsol": 60.4, "LDA": 65.1, "HSE06": 55.6}, {"member": "3%", "r²SCAN+rVV10": 60.0, "r²SCAN": 54.6, "PBEsol": 56.3, "LDA": 60.1, "HSE06": 54.2}], "agreement": {"margin": 2.0, "all methods": {"on_each_member's_sign": {"agree": 7, "disagree": 0}, "on_each_pair's_order": {"agree": 16, "disagree": 0, "too_close_to_tell": 5}}, "r²SCAN against r²SCAN+rVV10": {"on_each_member's_sign": {"agree": 7, "disagree": 0}, "on_each_pair's_order": {"agree": 18, "disagree": 0, "too_close_to_tell": 3}, "mean_difference": -5.93, "mean_absolute_difference_as_percent_of_the_mean_size": 8.6, "mean_absolute_difference_in_changes_between_members_as_percent_of_their_mean_size": 25.0}, "PBEsol against r²SCAN+rVV10": {"on_each_member's_sign": {"agree": 7, "disagree": 0}, "on_each_pair's_order": {"agree": 19, "disagree": 0, "too_close_to_tell": 2}, "mean_difference": -4.33, "mean_absolute_difference_as_percent_of_the_mean_size": 6.3, "mean_absolute_difference_in_changes_between_members_as_percent_of_their_mean_size": 16.6}, "LDA against r²SCAN+rVV10": {"on_each_member's_sign": {"agree": 7, "disagree": 0}, "on_each_pair's_order": {"agree": 19, "disagree": 0, "too_close_to_tell": 2}, "mean_difference": 0.586, "mean_absolute_difference_as_percent_of_the_mean_size": 1.5, "mean_absolute_difference_in_changes_between_members_as_percent_of_their_mean_size": 17.3}, "HSE06 against r²SCAN+rVV10": {"on_each_member's_sign": {"agree": 7, "disagree": 0}, "on_each_pair's_order": {"agree": 16, "disagree": 0, "too_close_to_tell": 5}, "mean_difference": -7.33, "mean_absolute_difference_as_percent_of_the_mean_size": 10.6, "mean_absolute_difference_in_changes_between_members_as_percent_of_their_mean_size": 42.4}}}, {"quantity": "the polarisation that reverses by the layered hexagonal structure, in μC/cm²", "methods_and_checks": ["DFT, from structures that the learned potential PET-MAD proposed. Each semilocal functional has its own relaxations, and any other method is a single point on those of r²SCAN+rVV10. A film is a bulk cell, strained from its own composition's stress-free wurtzite phase. The nearest checks against measurements follow, for r²SCAN+rVV10. The polarisation, against the remanent one of AlScN, AlBN, AlYN, AlGdN, GaScN and ZnMgO films: 7% off on 15 values (mark 10%); the changes are 37% off; 6 of 6 go the right way. This met our marks."], "members": [{"member": "-3%", "r²SCAN+rVV10": 133.6, "r²SCAN": 132.5, "PBEsol": 133.2, "LDA": 136.3}, {"member": "-2%", "r²SCAN+rVV10": 129.0, "r²SCAN": 128.0, "PBEsol": 128.6, "LDA": 131.4}, {"member": "-1%", "r²SCAN+rVV10": 124.6, "r²SCAN": 123.7, "PBEsol": 124.1, "LDA": 126.7}, {"member": "0%", "r²SCAN+rVV10": 120.3, "r²SCAN": 119.6, "PBEsol": 119.8, "LDA": 122.2}, {"member": "1%", "r²SCAN+rVV10": 116.3, "r²SCAN": 115.7, "PBEsol": 115.6, "LDA": 117.9}, {"member": "2%", "r²SCAN+rVV10": 112.5, "r²SCAN": 112.0, "PBEsol": 111.6, "LDA": 113.8}, {"member": "3%", "r²SCAN+rVV10": 108.8, "r²SCAN": 108.6, "PBEsol": 107.9, "LDA": 110.0}], "agreement": {"margin": 0.3, "all methods": {"on_each_member's_sign": {"agree": 7, "disagree": 0}, "on_each_pair's_order": {"agree": 21, "disagree": 0}}, "r²SCAN against r²SCAN+rVV10": {"on_each_member's_sign": {"agree": 7, "disagree": 0}, "on_each_pair's_order": {"agree": 21, "disagree": 0}, "mean_difference": -0.714, "mean_absolute_difference_as_percent_of_the_mean_size": 0.6, "mean_absolute_difference_in_changes_between_members_as_percent_of_their_mean_size": 3.5}, "PBEsol against r²SCAN+rVV10": {"on_each_member's_sign": {"agree": 7, "disagree": 0}, "on_each_pair's_order": {"agree": 21, "disagree": 0}, "mean_difference": -0.614, "mean_absolute_difference_as_percent_of_the_mean_size": 0.5, "mean_absolute_difference_in_changes_between_members_as_percent_of_their_mean_size": 2.3}, "LDA against r²SCAN+rVV10": {"on_each_member's_sign": {"agree": 7, "disagree": 0}, "on_each_pair's_order": {"agree": 21, "disagree": 0}, "mean_difference": 1.89, "mean_absolute_difference_as_percent_of_the_mean_size": 1.6, "mean_absolute_difference_in_changes_between_members_as_percent_of_their_mean_size": 6.2}}}]}